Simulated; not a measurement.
{"step": "Ru(Me-amd)2(CO)2* + O* → Ru(Me-amd)2(CO)* + CO2*", "abbreviations": {"Me-amd": "N,N'-dimethylacetamidinate, C4H9N2"}, "face": "Ru(0001)", "about": "Part of a network of reactions for the thermal atomic layer deposition of Ru on itself. The slab was cut from the crystal at rev-vdW-DF2's lattice (a = 2.711, c = 4.276 Å), and is 6.4 Å thick, with its lowest 50% of atoms held. In rev-vdW-DF2's tests of this slab with Cl, CO and an adatom, a finer k-mesh than the energies' moved an energy of adsorption by up to 0.01 eV (0.5%), a wider cell (where the site was the same) by 0.01 eV (0.6%), and more held layers by 0.07 eV (3.3%), where the percentages are of those energies' mean size.", "method": "Plane-wave PAW DFT in our DFT code. rev-vdW-DF2 made the structures and vibrations, from starts that learned potentials proposed, and r²SCAN+rVV10, optB88-vdW and RPBE are single points on those structures. optB88-vdW is close kin to rev-vdW-DF2, so their agreement shows little, and RPBE has no dispersion, so it binds large fragments too weakly. A star marks what is adsorbed. Each fragment is alone in its cell on a clean face, where a film that grows is crowded and rough. Energies are electronic, with no zero-point energy unless they say so. The slab is Ru100, with its lowest 50 atoms held, in a cell of 1.59 nm² by 27.5 Å, with a dipole correction. Its k-mesh is 2×2 shifted for structures and 3×3 shifted for energies, which are extrapolated from a Gaussian smearing of 0.2 eV. Each energy had a search for lower electronic states. rev-vdW-DF2's also tested for a magnet, and the other methods have spin only where it found one. Wavenumbers are with the slab held still, so by the reduced mass the stretch of a bond to one of its atoms is too low, by up to about half where that atom is much the lighter. Reactants and products are each at their lowest found, and apart, from runs that aren't among those timed here. For a metal complex that any cycle doses, a whole silane, H2, O2, O3 and N2O, that is only among the forms in which it lands from the gas. Atoms count as bonded within 1.22 times the sum of their covalent radii plus 0.1 Å, and hollows of different stacking aren't told apart.", "search": "The learned potential PET-MAD began 18 scans and 40 guesses with the bonds half made, and refined the lowest, which it also tried at 24 other places. Another learned potential climbed from 32 copies of the lowest tops. A second search began from a low pose of Ru(Me-amd)2(CO)2* that DFT had relaxed. DFT tried 4 of the lowest paths, and a lower one may exist. Moves between sites and conformers are taken to be faster than the step. One calculator jumped between all these structures, which is the likely cause of any warning on its trajectory's energy.", "known_errors": ["Against 15 barriers of small molecules on Ru, Rh, Ir and NiAl, derived from measurements (three are those of functionals that match molecular beams, one of them RPBE), the mean absolute error was 0.41 eV (46% of the mean size) in rev-vdW-DF2, 0.50 (55%) in r²SCAN+rVV10, 0.35 (39%) in optB88-vdW and 0.16 (18%) in RPBE. On average rev-vdW-DF2 put the 7 from the gas 0.56 eV (77%) too low, the 5 splittings on the surface 0.29 eV (31%) too low and the 3 recombinations 0.28 eV (22%) too high. In rev-vdW-DF2, 29 differences between them of over 0.2 eV (0.87 on average) were 58% off, and 86% had the right sign. So rev-vdW-DF2 missed our pass mark (0.2 eV and 25%, with differences under 50% off and 85% right in sign). RPBE met it. Trends between faces are barely tested. No measured case had a halogen, a precursor or a large ligand, or was on Mo or a silicide.", "In all 26 whole reactions that were checked against tabulated enthalpies (of metal halides, carbonyls and RuO₄), all four methods put the way from the gaseous precursor to the film too far uphill, by a mean 1.6 to 1.9 eV a molecule (47% to 57% of the mean size). Their spread doesn't show this error, and how it's shared among the steps is unknown.", "A random 162 steps were searched again on PET-MAD alone, about three times as hard and from another seed. In rev-vdW-DF2 its top was over 0.1 eV lower (about 14% of a typical barrier) in 24, and that much higher in 11. Only 10 of the lower ones were converged saddles that lead to the products, and those were at most 0.5 eV lower.", "As a test of the program alone, VASP made r²SCAN+rVV10 single points on the same structures for 1099 steps of smaller fragments without spin. Its barriers differed from our DFT code's by a mean 0.004 eV (0.6% of their mean size), and by at most 0.03."], "outcome": "The top is a saddle that was converged on DFT's forces, with a negative curvature along its mode. DFT relaxations from its two sides gave the structures before and after it. Those could stop at 0.05 eV/Å, so either may be a shelf and no true minimum. It's the highest point of a path of several stages, not all of which DFT followed.", "top_above_the_reactants_eV": {"r²SCAN+rVV10": 2.39, "optB88-vdW": 2.19, "RPBE": 1.98}, "reaction_energy_eV": {"rev-vdW-DF2": 1.05, "r²SCAN+rVV10": 1.2, "optB88-vdW": 1.18, "RPBE": 1.2, "range": "0.15 eV, 13% of their mean size (0.15 eV without RPBE)", "signs": "agree"}, "rates": {"about": "By transition-state theory, at kT/h over the highest in free energy of the top and the two sides, with no tunnelling, diffusion or count of equivalent paths. Where two fragments meet, a constant is per site, and is to be multiplied by both coverages. The adsorbate's atoms vibrate harmonically on a rigid slab, with imaginary modes and those under 50 cm⁻¹ raised to that, which understates the entropy of what is loosely bound.", "°C": [200, 300, 400], "forward": {"rev-vdW-DF2_zero_point_change_to_the_top_eV": 0.02, "rev-vdW-DF2_prefactor_over_the_top_at_300_°C_per_s": "2.9e+13", "log10_rate_constant_per_s": {"rev-vdW-DF2": [-10.7, -6.5, -3.5], "r²SCAN+rVV10": [-12.3, -7.8, -4.6], "optB88-vdW": [-10.1, -5.9, -3.1], "RPBE": [-7.9, -4.1, -1.5], "range": [4.4, 3.7, 3.1], "range_without_RPBE": [2.2, 1.9, 1.5]}}, "backward": {"rev-vdW-DF2_zero_point_change_to_the_top_eV": 0.06, "rev-vdW-DF2_prefactor_over_the_top_at_300_°C_per_s": "1.9e+14", "log10_rate_constant_per_s": {"rev-vdW-DF2": [0.9, 3.3, 5.0], "r²SCAN+rVV10": [0.9, 3.3, 5.0], "optB88-vdW": [2.9, 5.0, 6.4], "RPBE": [5.3, 7.0, 8.1], "range": [4.4, 3.7, 3.1], "range_without_RPBE": [2.0, 1.7, 1.4]}}}, "in_rev-vdW-DF2": {"apart": {"Ru(Me-amd)2(CO)2*": "Ru to 2 Ru; N to 1 Ru (×3); H to 1 Ru; N to 2 Ru; C to 1 Ru", "O*": "O to 3 Ru", "Ru(Me-amd)2(CO)*": "Ru to 2 Ru; N to 1 Ru (×4); C to 1 Ru (×2)", "CO2*": "O to 1 Ru (×2); C to 3 Ru"}, "along_the_path": {"before": {"eV_against_the_top_on_the_structures_mesh": -0.54, "parting_Ru1–C34_Å": 2.05, "forming_C34–O36_Å": 1.34, "bonded": "Ru to 2 Ru; N to 1 Ru (×4); C to 1 Ru; O to 1 Ru"}, "top": {"eV_against_the_top_on_the_structures_mesh": 0.0, "parting_Ru1–C34_Å": 2.65, "forming_C34–O36_Å": 1.2, "bonded": "Ru to 2 Ru; N to 1 Ru (×4); C to 1 Ru"}, "after": {"eV_against_the_top_on_the_structures_mesh": -0.83, "parting_Ru1–C34_Å": 5.9, "forming_C34–O36_Å": 1.17, "bonded": "Ru to 3 Ru; N to 1 Ru (×4); C to 1 Ru (×2)"}}, "at_the_top": {"bonds_to_the_slab_Å": {"Ru1–Ru(s)": [2.81, 2.85], "N6–Ru(s)": [2.11], "C7–Ru(s)": [2.16], "N12–Ru(s)": [2.13], "N21–Ru(s)": [2.18], "N27–Ru(s)": [2.12]}, "own_bonds_Å": {"Ru1–N6": 2.08, "C2–N6": 1.47, "N6–C7": 1.49, "C7–C8": 1.52, "Ru1–N12": 2.03, "C7–N12": 1.47, "N12–C13": 1.46, "Ru1–N21": 2.19, "C17–N21": 1.48, "N21–C22": 1.41, "C22–C23": 1.51, "C22–N27": 1.3, "N27–C28": 1.47, "Ru1–C32": 1.85, "C32–O33": 1.17, "C34–O35": 1.17, "C34–O36": 1.2}, "bader_charge_e": -0.66, "bader_charges_e": {"Ru1": 0.85, "C2": 0.31, "N6": -0.91, "C7": 0.41, "C8": 0.02, "N12": -0.96, "C13": 0.3, "C17": 0.29, "N21": -1.02, "C22": 0.97, "C23": 0.02, "N27": -1.1, "C28": 0.31, "C32": 0.8, "O33": -1.13, "C34": 2.06, "O35": -1.08, "O36": -1.14}, "work_function_eV": {"clean": 5.29, "with_it": 4.21}, "d_band_centre_of_the_bonded_atoms_when_clean_eV": -1.46, "largest_move_of_a_slab_atom_Å": 0.15, "wavenumbers_cm-1": "147i 35 47 57 69 74 83 91 100 110 123 129 146 152 179 186 192 204 216 222 235 245 281 295 301 306 313 341 357 376 380 388 399 407 438 466 470 501 508 523 531 534 542 551 564 617 651 727 783 822 934 987 1006 1008 1010 1050 1055 1066 1070 1073 1082 1088 1100 1106 1114 1135 1179 1228 1241 1339 1341 1350 1361 1362 1380 1386 1390 1403 1408 1412 1417 1430 1434 1436 1448 1452 1472 1546 1887 2204 2624 2711 2865 2882 2894 2917 2933 2948 2955 2970 2971 3006 3007 3024 3035 3038 3049 3087", "structure_Å": "Ru1 0.00 0.00 2.50; C2 -2.66 1.54 2.99; H3 -3.31 0.66 2.90; H4 -2.35 1.66 4.04; H5 -3.25 2.42 2.67; N6 -1.49 1.38 2.10; C7 -0.57 2.56 2.05; C8 -0.75 3.60 3.14; H9 -0.62 3.16 4.15; H10 -0.03 4.41 3.01; H11 -1.75 4.05 3.08; N12 0.71 1.85 2.05; C13 1.83 2.56 2.64; H14 2.76 1.98 2.55; H15 1.66 2.78 3.71; H16 1.98 3.56 2.14; C17 -2.38 -1.90 2.67; H18 -2.95 -1.17 2.05; H19 -2.48 -1.50 3.69; H20 -2.87 -2.88 2.60; N21 -0.98 -1.94 2.20; C22 -0.23 -2.94 2.84; C23 -0.41 -3.11 4.34; H24 -0.81 -4.10 4.58; H25 0.56 -3.01 4.85; H26 -1.07 -2.35 4.75; N27 0.60 -3.69 2.16; C28 1.49 -4.60 2.88; H29 1.16 -4.82 3.91; H30 2.50 -4.18 2.90; H31 1.52 -5.56 2.34; C32 -0.18 0.14 4.34; O33 -0.31 0.26 5.50; C34 2.40 -0.51 3.51; O35 2.98 0.17 4.27; O36 2.07 -1.38 2.76; Ru(s) -0.60 -1.44 0.11; Ru(s) 0.87 1.09 0.07; Ru(s) -1.90 1.02 0.06; Ru(s) -0.58 3.35 0.04; Ru(s) 0.80 -3.71 0.06"}}, "notes": ["Whatever has over nine atoms other than H is in a wider cell than the rest. Each energy is taken against its own cell's clean slab."], "run_times": ["a search for a fragment's poses with the learned potential PET-MAD (135 atoms): 962 s on 16 vCPUs (AMD EPYC).", "a search for a step's saddles with the learned potential PET-MAD, 2 runs (136 atoms): 2,462 to 8,800 s each on 16 vCPUs (AMD EPYC, Intel Xeon).", "rev-vdW-DF2 search for a saddle and its ends in our DFT code, with the learned potential PET-MAD choosing the steps, 2 runs (136 atoms): 3,304 to 10,381 s each on 16 vCPUs (AMD EPYC).", "rev-vdW-DF2 relaxation of a slab in our DFT code (100 atoms): 82 s on 16 vCPUs (AMD EPYC).", "rev-vdW-DF2 single point on a slab in our DFT code, with a search for lower electronic states, 3 runs (100 to 136 atoms): 43 to 4,597 s each on 16 vCPUs (AMD EPYC, Intel Xeon).", "r²SCAN+rVV10 single point on a slab in our DFT code, with a search for lower electronic states, 2 runs (100 to 136 atoms): 330 to 479 s each on 16 vCPUs (AMD EPYC).", "optB88-vdW single point on a slab in our DFT code, with a search for lower electronic states, 2 runs (100 to 136 atoms): 94 to 207 s each on 16 vCPUs (AMD EPYC, Intel Xeon).", "RPBE single point on a slab in our DFT code, with a search for lower electronic states, 2 runs (100 to 136 atoms): 73 to 301 s each on 16 vCPUs (AMD EPYC, Intel Xeon).", "searches for saddles and their ends with a learned potential, and not DFT (136 atoms): 34 s on one shared H100.", "rev-vdW-DF2 force constants of an adsorbate by finite differences in our DFT code, 6 runs (136 atoms): 1,403 to 3,672 s each on 16 vCPUs (AMD EPYC, Intel Xeon)."]}